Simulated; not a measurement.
{"formula": "La2GaGe", "space_group": "P2_1/m", "property": "relaxed structure and formation energy", "method": {"name": "r²SCAN", "program": "dft", "known_error": "On alloys and other crystals with few anions or none in our tests, it missed measured formation enthalpies by 0.05 eV per atom and volumes by 1.5% on average. Its competing phases and elements may have used any of our builds. Put on one zero, their energies agreed within 0.13 meV per atom in nine of ten, but about one magnetic run in fifty ended in another state."}, "notes": ["A learned potential took the relaxation's first steps, and DFT finished it. No distortion of lower symmetry was looked for, except any that an order of spins or orbitals brings, so the crystal may be unstable against one.", "The hull is built from a list of measured and predicted phases of these elements, in the same method. Most of those were relaxed by a learned potential and then loosely by DFT, which in a few left the potential's cell as it was.", "The states at the Fermi level are averaged over about 0.1 eV.", "A label such as La1 counts that element's sites, in the structure's order.", "The formation energy is relative to double hcp La, α-Ga and diamond Ge.", "r²SCAN can give a metal moments that are too large, or that the real one lacks, and can choose the wrong order."], "caution": "Some of these results are doubtful; see the notes after them.", "values": {"formation_energy_eV_per_atom": -0.863, "energy_above_hull_meV_per_atom": 25, "cohesive_energy_eV_per_atom": 4.51, "band_gap_eV": 0.0, "states_at_fermi_level_per_eV_per_atom": 0.35, "unenhanced_sommerfeld_coefficient_mJ_per_K2_per_mol_of_atoms": 0.82, "density_g_per_cm3": 6.33, "volume_Å3_per_atom": 27.57, "magnetic_order": "antiferromagnetic", "kind_of_order_is_decided_in_this_method": false, "net_moment_μB_per_formula_unit": 0.0, "dimensions_of_bonding": 3, "is_polar": false, "nearest_neighbours_Å": {"Ga–Ge": 2.64, "La–Ge": 3.2}, "neighbours": {"La1": "3 Ge (2 at 3.20 and 1 at 3.35 Å), 4 Ga (2 at 3.22 and 2 at 3.33 Å) and 6 La (2 at 3.87, 2 at 3.98 and 2 at 4.00 Å)", "La2": "4 Ge (2 at 3.20, 1 at 3.32 and 1 at 3.35 Å), 3 Ga (2 at 3.21 and 1 at 3.32 Å) and 6 La (2 at 3.86, 2 at 3.98 and 2 at 3.99 Å)", "Ga": "2 Ge at 2.64 Å (105° apart) and 7 La at 3.21 to 3.33 Å", "Ge": "2 Ga at 2.64 Å (105° apart) and 7 La (4 at 3.20, 1 at 3.32 and 2 at 3.35 Å)"}, "lowest_mixture_of_other_formulas": [{"formula": "La4Ge3", "space_group": "I-43d", "share_of_atoms": 0.583, "formation_energy_eV_per_atom": -0.974, "structure_is_by_analogy": true}, {"formula": "La2Ga3", "space_group": "Cmcm", "share_of_atoms": 0.417, "formation_energy_eV_per_atom": -0.768, "structure_is_from": "Alexandria"}], "energy_above_that_mixture_meV_per_atom": 25}, "structure": {"cell": {"a": 6.195, "b": 4.187, "c": 8.954, "beta": 108.24}, "sites": [["La", "2e", 0.211, 0.25, 0.4281], ["La", "2e", 0.7118, 0.25, 0.9302], ["Ga", "2e", 0.6465, 0.25, 0.2843], ["Ge", "2e", 0.1435, 0.25, 0.7854]], "relaxed_in": "r²SCAN", "before_relaxation": {"source": "a calculated one from the Alexandria database", "space_group": "P2_1/m", "cell": {"a": 6.212, "b": 4.17, "c": 8.961, "beta": 108.65}, "sites": [["La", "2e", 0.2096, 0.25, 0.4299], ["La", "2e", 0.7136, 0.25, 0.9296], ["Ga", "2e", 0.6429, 0.25, 0.2845], ["Ge", "2e", 0.1425, 0.25, 0.7869]]}}, "notes_on_the_results": {"notes": ["Another structure of this formula, one built by analogy with a form of La₂AlGe, in space group Amm2, lies 1 meV per atom above the crystal, which counts as a tie, and has nearly the same volume.", "The magnetic order is undecided, since the lowest states are too close to rank with confidence."]}, "run_times": {"relaxation_and_ground_state": ["The learned potential PET-MAD, first guess at the structure, which DFT may not use (8 atoms): 13 s on 4 vCPUs (Intel Xeon).", "r²SCAN single point, 2 runs (8 atoms): 16 s (240 k-points, light settings) and 27 s (50 k-points, spin-polarised) on 4 vCPUs.", "r²SCAN single point, 32 runs (spin-polarised): from 11 s (8 atoms, 240 k-points, light settings) to 66 s (16 atoms, 120 k-points, light settings) on 16 vCPUs, summing to 15 min.", "r²SCAN relaxation, 2 runs (spin-polarised): 24 s (8 atoms, 180 k-points, 6 steps) and 27 s (16 atoms, 96 k-points, 5 steps) on 16 vCPUs (AMD EPYC).", "r²SCAN single point with band energies (16 atoms, 210 k-points, bands at 163 k-points, spin-polarised): 67 s on 16 vCPUs (AMD EPYC).", "Together these used 4.6 vCPU-hours."]}}